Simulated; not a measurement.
{"formula": "La4IrO7", "space_group": "C2/m", "property": "relaxed structure and formation energy", "method": {"name": "r²SCAN", "program": "dft", "known_error": "On oxides and halides in our tests, it missed measured formation enthalpies by 0.07 eV per atom and volumes by 1% on average. Its competing phases and elements may have used one too. Put on one zero, their energies agreed within 0.13 meV per atom in nine of ten, but about one magnetic run in fifty ended in another state."}, "notes": ["A learned potential took the relaxation's first steps, and DFT finished it. No distortion of lower symmetry was looked for, except any that an order of spins or orbitals brings, so the crystal may be unstable against one.", "The values with spin–orbit coupling rest on a further run, with no atom moved and the spins started along c. All the others leave it out.", "The hull is built from a list of measured and predicted phases of these elements, in the same method. Most of those were relaxed by a learned potential and then loosely by DFT, which in a few left the potential's cell as it was.", "In our tests the cohesive energies of 22 transition metals missed by 0.4 eV per atom on average, and a compound carries its elements' errors in proportion.", "The states at the Fermi level are averaged over about 0.1 eV.", "A label such as La1 counts that element's sites, in the structure's order.", "The formation energy is relative to double hcp La, fcc Ir and O₂ molecules.", "Our list of phases has no other structure of this formula, so none was compared.", "Without a U, r²SCAN can turn an insulating oxide or halide with moments into a metal.", "r²SCAN can give a metal moments that are too large, or that the real one lacks, and can choose the wrong order."], "caution": "Some of these results are doubtful; see the notes after them.", "structure": {"cell": {"a": 13.613, "b": 3.939, "c": 9.494, "beta": 132.93}, "sites": [["La", "4i", 0.2488, 0, 0.8387], ["La", "4i", 0.4156, 0, 0.6133], ["Ir", "2a", 0, 0, 0], ["O", "2b", 0, 0.5, 0], ["O", "4i", 0.0911, 0, 0.895], ["O", "4i", 0.2044, 0, 0.5563], ["O", "4i", 0.3736, 0, 0.3107]], "relaxed_in": "r²SCAN", "before_relaxation": {"source": "a calculated one from the Alexandria database", "space_group": "C2/m", "cell": {"a": 13.625, "b": 3.95, "c": 9.579, "beta": 132.74}, "sites": [["La", "4i", 0.2471, 0, 0.8364], ["La", "4i", 0.4147, 0, 0.6106], ["Ir", "2a", 0, 0, 0], ["O", "2b", 0, 0.5, 0], ["O", "4i", 0.0945, 0, 0.8981], ["O", "4i", 0.2036, 0, 0.5552], ["O", "4i", 0.3745, 0, 0.3136]]}}, "values": {"formation_energy_eV_per_atom": -3.145, "energy_above_hull_meV_per_atom": 60, "cohesive_energy_eV_per_atom": 6.71, "band_gap_eV": 0.0, "states_at_fermi_level_per_eV_per_atom": 0.17, "unenhanced_sommerfeld_coefficient_mJ_per_K2_per_mol_of_atoms": 0.4, "density_g_per_cm3": 7.66, "volume_Å3_per_atom": 15.53, "magnetic_order": "ferromagnetic", "kind_of_order_is_decided_in_this_method": false, "net_moment_μB_per_formula_unit": 0.33, "formation_energy_with_spin_orbit_eV_per_atom": -3.149, "band_gap_with_spin_orbit_eV": 0.0, "dimensions_of_bonding": 3, "is_polar": false, "nearest_neighbours_Å": {"Ir–O": 1.97, "La–O": 2.31}, "neighbours": {"La1": "7 O at 2.31 to 2.74 Å and 2 Ir at 3.28 Å [1 more O at 3.55 Å]", "La2": "8 O at 2.36 to 3.01 Å [distorted LaO₈ cube]", "Ir": "4 O (2 at 1.97 and 2 at 2.05 Å) and 4 La at 3.28 Å [IrO₄ square]", "O1": "2 Ir at 1.97 Å (180° apart) and 4 La (2 at 2.63 and 2 at 3.01 Å)", "O2": "1 Ir at 2.05 Å and 5 La (1 at 2.54, 2 at 2.74 and 2 at 2.83 Å)", "O3 and O4": "4 La at 2.31 to 2.54 Å"}, "shortest_distances_of_other_pairs_Å": {"La–La": 3.62, "Ir–Ir": 3.94}, "lowest_mixture_of_other_formulas": [{"formula": "La2O3", "space_group": "P-3m1", "share_of_atoms": 0.602, "formation_energy_eV_per_atom": -3.683, "structure_is_from": "the Materials Project"}, {"formula": "La5Ir2O12", "space_group": "C2/m", "share_of_atoms": 0.352, "formation_energy_eV_per_atom": -2.809, "structure_is_from": "Alexandria"}, {"formula": "Ir", "share_of_atoms": 0.046}], "energy_above_that_mixture_meV_per_atom": 60}, "notes_on_the_results": {"notes": ["Through its 7 O, La1 shares a face with 1 La, edges with 9 La and 2 Ir, and corners with 3 La and 1 Ir. Through its 8 O, La2 shares a face with 1 La, edges with 10 La and 2 Ir, and corners with 3 La. Through its 4 O, Ir shares edges with 8 La, and corners with 2 La and 2 Ir (Ir–O–Ir 180°).", "The magnetic order is undecided, since the lowest states are too close to rank with confidence.", "Its Fermi level lies about 0.6 eV below a gap of about 1.1 eV, with 1 hole between them for every 12 atoms.", "Its states at the Fermi level have no value with spin–orbit coupling, since the ground state and the further runs with it and without it don't all have the same net moment, which may or may not be the coupling's doing.", "Spin–orbit coupling takes its largest spin moment from 0.27 to 0.12 μB."]}, "run_times": {"relaxation_and_ground_state": ["The learned potential PET-MAD, first guess at the structure, which DFT may not use (12 atoms): 12 s on 4 vCPUs (Intel Xeon).", "r²SCAN single point, 5 runs (12 atoms): from 11 s (120 k-points, light settings) to 25 s (120 k-points, spin-polarised, light settings) on 4 vCPUs (AMD EPYC), summing to 92 s.", "r²SCAN single point, 8 runs (spin-polarised): from 9 s (12 atoms, 144 k-points, light settings) to 63 s (24 atoms, 270 k-points) on 16 vCPUs (AMD EPYC), summing to 3.0 min.", "r²SCAN relaxation, 2 runs (12 atoms, 225 k-points, spin-polarised): 16 s (6 steps) and 25 s (7 steps) on 16 vCPUs (AMD EPYC).", "r²SCAN single point with band energies (12 atoms, 540 k-points, bands at 368 k-points, spin-polarised): 38 s on 16 vCPUs (AMD EPYC).", "r²SCAN single point with density of states (12 atoms, 135 k-points, 1,080-point k-mesh for the density of states, spin-polarised): 22 s on 16 vCPUs (AMD EPYC).", "r²SCAN+SOC single point with density of states (12 atoms, 135 k-points, 1,080-point k-mesh for the density of states): 3.1 min on 16 vCPUs (AMD EPYC).", "Together these used 2.2 vCPU-hours."]}}